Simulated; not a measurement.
{"formula": "LiBi(BO3)2", "space_group": "R-3", "property": "spin–orbit splittings at the band edges", "method": {"name": "r²SCAN with spin–orbit coupling", "program": "dft", "known_error": "In our tests on 11 semiconductors with no atom heavier than tellurium, r²SCAN's split-off energies were typically 5% under the measured ones (in Carrier and Wei, arXiv:cond-mat/0403409), while its gaps are usually too narrow, and its spin splittings have had only one test against measurement (Sakano et al., arXiv:1205.3005)."}, "notes": ["The bands, and so the gap, were made self-consistent with spin–orbit coupling, with no atom moved.", "The crystal has an inversion, which with time reversal keeps every level twofold, so no band's spins are split.", "Coordinates of k are in the reciprocal axes of the conventional cell.", "The remaining notes are on the crystal's structure and ground state.", "The gap in r²SCAN is typically 20 to 30% too narrow, by our tests."], "caution": "The crystal's structure or ground state is in some doubt; see the notes after the results.", "values": {"r²SCAN_gap_without_the_coupling_eV": 2.16, "r²SCAN_gap_with_the_coupling_eV": 2.19, "valence_top_at": "near k = (0.25, 0.31, 0.06)", "conduction_bottom_at": "zone-boundary point k = (0, 0, 1.5)", "valence_spin_splitting_meV": 0, "valence_spin_splitting_coefficient_α_eV_Å": 0, "conduction_spin_splitting_meV": 0, "conduction_spin_splitting_coefficient_α_eV_Å": 0}, "structure": {"cell": {"a": 4.799, "c": 15.328}, "sites": [["Li", "3a", 0, 0, 0], ["Bi", "3b", 0, 0, 0.5], ["B", "6c", 0, 0, 0.2461], ["O", "18f", -0.001, 0.2861, 0.7529]], "relaxed_in": "r²SCAN", "starting_structure": "a calculated one from the Alexandria database"}, "ground_state": {"method": "r²SCAN", "program": "dft", "energy_above_hull_meV_per_atom": 60, "magnetic_order": "none"}, "notes_on_the_results": {"notes": ["Without the coupling, neither edge is a threefold level that lies clear of the other bands, so no split-off energy is given.", "The remaining notes are on the crystal's structure and ground state.", "Learned potentials relaxed some other structures of this formula and put them higher, and DFT didn't calculate them, so one may still be lower."]}, "run_times": {"this_property": ["r²SCAN+SOC single point with band energies (10 atoms, 100 k-points, with a search for the band edges over many further k-points): 6 s on 16 vCPUs (Intel Xeon)."]}}